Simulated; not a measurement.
{"formula": "Y4Mg3Au", "space_group": "P4/mmm", "property": "magnetic ground state among collinear orders", "method": {"name": "r²SCAN", "program": "dft", "known_error": "On metals with no moment on V to Ni or in an f shell in our tests, it told rightly whether a magnet has a net moment or is an antiferromagnet in 4 of 7, gave moments to 7 of 18 that have no magnetic order, and made weak magnets' moments several times too large. Its competing phases and elements may have used any of our builds. Put on one zero, their energies agreed within 0.13 meV per atom in nine of ten, but about one magnetic run in fifty ended in another state."}, "notes": ["The moments are spins alone, and a site's is that within a sphere whose radius is about 0.4 of its atom's shortest bond.", "A label such as Y1 counts that element's sites, in the structure's order.", "The values with spin–orbit coupling rest on a further run, with no atom moved and the spins started along c. All the others leave it out.", "The polarisation is averaged over about 0.1 eV."], "caution": "Some of these results are doubtful; see the notes after them.", "structure": {"cell": {"a": 3.713, "c": 15.29}, "sites": [["Y", "2g", 0, 0, 0.1307], ["Y", "2g", 0, 0, 0.3894], ["Mg", "1c", 0.5, 0.5, 0], ["Mg", "2h", 0.5, 0.5, 0.2566], ["Au", "1d", 0.5, 0.5, 0.5]], "relaxed_in": "r²SCAN", "starting_structure": "a calculated one from the Alexandria database"}, "values": {"magnetic_order": "ferromagnetic", "kind_of_order_is_decided_in_this_method": false, "net_moment_μB_per_formula_unit": 0.66, "magnetisation_T": 0.037, "site_moments_μB": {"Y1": 0.13}, "spin_polarisation_at_fermi_level_percent": 2, "with_spin_orbit": {"net_spin_moment_μB_per_formula_unit": 0.7}, "without_it_on_the_same_k_points": {"net_spin_moment_μB_per_formula_unit": 0.69}, "list_of_orders": [{"order": "parallel spins", "energy_meV_per_magnetic_atom": 0}, {"order": "no moments", "energy_meV_per_magnetic_atom": 9.7}]}, "ground_state": {"method": "r²SCAN", "program": "dft", "energy_above_hull_meV_per_atom": 27}, "notes_on_the_results": {"notes": ["By their coarse meshes of k-points, the list's energies can be several meV off.", "The magnetic order is undecided, since a rougher run with opposed spins, which are slight within the atomic spheres, ended near or below parallel spins and wasn't followed up. The values are for the lowest of the other states. DFT often gives a metal weak moments that the real one lacks, so this one's may not be real.", "No state is clearly lower than this one, of those found from seven collinear starts. The list's distances and energies, per magnetic atom, are from rougher runs with fewer k-points, on the structure relaxed from parallel spins. With the two compared states relaxed and with the full k-points, the best other state lies 8.3 meV per magnetic atom higher. One rougher run, whose opposed spins are slight within the atomic spheres, ended 1.2 meV per magnetic atom below parallel spins, and isn't counted among the other states. So parallel spins may lead by less or not at all. The atoms that count as magnetic here are half of the Y."]}}